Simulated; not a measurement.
{"formula": "MnAl2Si", "space_group": "P6_3/mmc", "property": "magnetic moments under pressure", "method": {"name": "r²SCAN, from cells of slightly less and more volume with the shape and atoms relaxed, at 0 K", "program": "dft", "known_error": "In our tests of r²SCAN on three strongly magnetic metals, the net moment's fall with pressure was within 12% of the measured one in two of them, but three times too small in YFe₂, and in 29 crystals whose d ln m/d ln V was 1 or more, another meta-GGA found no magnetic order in half, and typically differed by a factor of two in the rest."}, "notes": ["The remaining notes are on the crystal's structure and ground state.", "r²SCAN can give a metal moments that are too large, or that the real one lacks, and can choose the wrong order."], "caution": "The crystal's structure or ground state is in some doubt; see the notes after the results.", "values": {"log_moment_slope_with_log_volume": 9.56, "hydrostatic_bulk_modulus_GPa": 129}, "structure": {"cell": {"a": 3.983, "c": 7.944}, "sites": [["Mn", "2c", "1/3", "2/3", 0.25], ["Al", "4f", "1/3", "2/3", 0.5798], ["Si", "2b", 0, 0, 0.25]], "relaxed_in": "r²SCAN", "starting_structure": "a calculated one from the Alexandria database"}, "ground_state": {"method": "r²SCAN", "program": "dft", "energy_above_hull_meV_per_atom": 58, "magnetic_order": "antiferromagnetic"}, "notes_on_the_results": {"notes": ["With 2% less and more volume (steps of 0.02 in ln V), and the shape and atoms relaxed, in the same magnetic order, the pressure changes by +2.73 and −2.42 GPa, which is a bulk modulus of 129 GPa. Each 1% of volume changes a by 0.30% and c by 0.39%.", "The integral of the spin density's size, which is 0.27 μB per atom, changes by −19.13% when squeezed and by +19.12% when stretched, so d ln m/d ln V is 9.56.", "The remaining notes are on the crystal's structure and ground state.", "In its magnetic order, a distortion strains the crystal by up to 0.6%, which is averaged out in the structure that is given."]}, "run_times": {"this_property": ["r²SCAN relaxation in a fixed cell, 6 runs (16 atoms, 400 k-points, spin-polarised): from 17 s (1 step) to 26 s (4 steps) on 16 vCPUs (AMD EPYC), summing to 2.2 min."]}}